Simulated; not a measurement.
{"material": "amorphous SiO₂/largely crystalline HfO₂ with an oxide layer of 75% Ta and 25% Pr", "family": "dipole layers between amorphous silica and largely crystalline hafnia", "design": {"dopant": "Pr", "codopant": "Ta", "share": 75}, "added_cations_1e14_per_cm2": {"Pr": 1.81, "Ta": 5.44}, "method": "Learned potentials made this structure. NEP89 quenched the two films, and PET-MAD relaxed them, and then, with every mass set to 25 u, melted the middle of the stack at 5000 K, held it at 3200 K for 4.5 ps, cooled it to 1400 K in 9 ps and then to 100 K, and relaxed it. r²SCAN in our DFT code at 500 eV (PAW, Γ point, dipole correction) then relaxed it for up to 12 steps, towards 0.12 eV/Å. Atoms tagged 0 stayed where the potentials put them, and those tagged 2 moved as one body. The undoped stacks' and crystalline oxides' values were calculated beforehand in our DFT code, with the same PAW files. A threshold shift is the vacuum step of a blank, which is the same stack with a layer of HfO₂, less this stack's. The learned potential is poor for open 4f shells, so it melted La in place of Pr, and only the DFT relaxation tells the two apart. There Pr is trivalent, with its 4f electrons held in the core, so their levels are left out of the gap.", "check_against_measurements": "This method missed its check: for six elements, differences between mean shifts were 0.32 V off, where 0.25 was allowed and predicting no change gives 0.44. That supports a large change's direction, and not its size. The other quantities are unchecked. No measured shift was compared for Pr.", "limits": "There is no silicon channel, gate metal or fixed charge, and the layer was put at the interface by hand. The potentials have no explicit long-range electrostatics. PET-MAD's energies favour large dipoles more than r²SCAN's do, so it probably exaggerates differences between layers. The slab's free faces can set its gap. The melt's height is fixed by an assumed volume for each oxide, which the added thickness mostly repeats.", "note": "This is one small glass. Its step scatters from glass to glass by 0.6 to 1.2 V, depending on the layer, so only the mean of many is a prediction. A state's shares are as our DFT code divides it among the atoms, and another division would give other shares.", "caution": "Some of these results are doubtful; see the notes after them.", "zero_of_the_shifts": "The blank only adds HfO₂ to HfO₂, which should shift nothing, yet its vacuum step lies 0.26 ± 0.05 V from that of the stack with no layer, for an unknown cause. So the zero of these shifts is unsure by about that much, and those from the blank were mostly more negative than the measured ones. This layer's mean shift is negative from the blank and positive from the stack with no layer, so the calculation doesn't show which way it moves a threshold.", "threshold_shift_of_all_cells_V": {"mean": -0.26, "standard_error": 0.074, "cells": 127, "mean_from_the_stack_with_no_layer": 0.009}, "r2SCAN": {"vacuum_step_hafnia_less_silica_eV": -2.026, "slab_gap_eV": 3.844, "highest_filled_state_shares": {"O": 0.95, "Si": 0.03, "Hf": 0.01, "Ta": 0.01, "Pr": 0.01}, "lowest_empty_state_shares": {"O": 0.38, "Si": 0.01, "Hf": 0.11, "Ta": 0.49, "Pr": 0.0}, "threshold_shift_V": 0.881, "largest_force_left_eV_per_angstrom": 0.067, "dopants": {"Pr": {"effective_coordination_number": 4.48, "oxygen_bond_angstrom": 2.332, "share_of_its_oxygens_on_Si": 0.33, "share_of_its_oxygens_on_Hf": 0.11}, "Ta": {"effective_coordination_number": 4.51, "oxygen_bond_angstrom": 1.912, "share_of_its_oxygens_on_Si": 0.17, "share_of_its_oxygens_on_Hf": 0.5}}, "Si_O_Si_bridges": 45, "oxygens_on_one_Si": 6, "O_O_bonds": 0}, "structure_from_the_learned_potentials": {"cell_angstrom": [10.5, 10.5, 30.0], "elements": "O O O O O O O O O Si O O Si Si O Si Si Si O O O O O O O Si O O O O O Si O O O O O O O O O O Si Si Si O Si O O O Si O O O Si Si O O Si Si Si O Si O Si Si O O Si O Si Si O Hf O O Hf Hf Hf O O Hf Hf O O O O Hf O O O O Hf Hf Hf Hf Hf O O O O Hf Hf O O O Hf O Hf O O O Hf Hf O O Hf O O Hf O Hf O O O Hf Hf O O O O O O Hf O O O O O O O O O O O O Ta Pr O O Pr O O O O O Ta O O O O Ta O Ta O Ta O Ta O O", "tags": "01101110110101000101001000100111001000011100110111111101000100000100111121112212122111121122111111222112222212221121222222121221111122122212111111111111111111111111111111", "positions_angstrom": [[2.528, 2.356, 7.992], [2.581, 7.776, 11.084], [9.217, 0.834, 10.416], [9.384, 2.866, 5.719], [2.145, 2.823, 12.321], [0.633, 4.964, 12.133], [7.078, 7.63, 13.432], [5.701, 1.542, 8.377], [4.149, 2.151, 10.56], [1.419, 8.028, 10.023], [9.777, 0.232, 5.988], [0.223, 7.09, 10.529], [1.121, 2.605, 8.766], [8.448, 2.294, 13.511], [4.651, 5.591, 5.449], [5.046, 5.304, 8.603], [5.757, 1.38, 6.764], [10.409, 0.232, 9.536], [10.267, 6.33, 7.804], [7.988, 1.006, 12.622], [6.161, 8.542, 8.106], [0.676, 4.146, 8.609], [5.048, 8.074, 15.232], [8.3, 8.687, 6.437], [2.06, 7.514, 8.59], [2.782, 2.344, 6.373], [8.523, 2.007, 15.101], [6.246, 7.569, 5.663], [6.214, 5.723, 7.571], [7.108, 7.494, 10.618], [0.924, 9.555, 10.032], [10.051, 5.856, 11.301], [2.756, 3.814, 5.685], [6.211, 10.37, 6.29], [6.829, 2.12, 10.628], [10.495, 1.789, 7.924], [9.468, 9.701, 8.443], [2.093, 6.323, 6.28], [4.251, 1.66, 6.151], [4.842, 8.76, 10.362], [1.0, 1.528, 9.961], [4.46, 7.005, 12.434], [6.706, 8.83, 6.609], [8.045, 3.649, 6.305], [4.152, 7.401, 10.918], [1.803, 5.461, 19.067], [3.29, 5.213, 6.268], [6.501, 5.415, 12.154], [9.948, 2.804, 13.056], [4.556, 6.307, 9.774], [3.724, 2.356, 12.137], [5.612, 3.989, 9.338], [7.037, 10.047, 10.351], [8.918, 6.393, 12.275], [1.117, 7.121, 7.318], [7.734, 0.838, 11.011], [1.428, 1.684, 5.724], [7.371, 4.934, 5.477], [9.78, 4.975, 8.57], [0.884, 3.591, 12.99], [6.162, 5.963, 5.966], [6.855, 2.518, 6.328], [9.676, 9.382, 6.872], [8.59, 4.231, 7.745], [10.389, 1.69, 6.292], [6.346, 8.704, 9.781], [3.717, 4.89, 7.798], [0.492, 8.458, 6.627], [5.968, 4.323, 13.197], [9.3, 5.049, 10.099], [5.518, 2.438, 9.723], [7.35, 6.793, 12.099], [3.552, 9.109, 24.551], [3.558, 4.352, 19.165], [3.516, 2.916, 20.598], [3.606, 5.82, 20.831], [1.803, 2.708, 24.121], [1.804, 7.957, 24.118], [0.075, 4.243, 18.945], [7.055, 6.668, 24.487], [5.172, 3.082, 18.577], [3.552, 5.293, 23.02], [5.303, 7.956, 24.119], [4.946, 8.421, 19.38], [8.896, 10.255, 19.136], [8.785, 5.187, 18.948], [7.107, 5.52, 20.855], [0.057, 0.044, 23.02], [0.474, 5.276, 16.996], [0.034, 5.449, 20.849], [0.051, 3.859, 24.544], [5.302, 9.424, 22.731], [1.743, 1.697, 20.33], [5.295, 1.717, 20.399], [5.538, 6.842, 20.407], [0.204, 9.292, 19.243], [7.036, 4.15, 19.079], [7.308, 7.993, 20.138], [0.054, 6.669, 24.487], [3.555, 1.419, 24.493], [1.804, 4.173, 22.729], [6.888, 9.58, 18.776], [3.561, 9.797, 19.009], [8.806, 9.428, 22.727], [1.806, 1.446, 22.539], [8.807, 6.698, 22.533], [8.803, 2.706, 24.114], [0.054, 9.111, 24.545], [8.751, 1.408, 20.398], [7.05, 3.857, 24.54], [5.3, 1.444, 22.533], [7.054, 1.418, 24.484], [8.898, 6.776, 20.312], [1.659, 6.78, 20.53], [5.303, 6.696, 22.536], [5.36, 5.522, 18.914], [5.302, 2.707, 24.114], [8.803, 4.176, 22.726], [8.809, 1.448, 22.531], [0.053, 5.292, 23.019], [1.806, 6.695, 22.536], [7.054, 0.041, 23.018], [0.133, 0.302, 20.885], [3.553, 3.86, 24.547], [9.803, 7.516, 18.526], [7.052, 5.293, 23.019], [3.553, 0.042, 23.024], [6.875, 8.362, 17.251], [10.396, 2.961, 17.086], [5.292, 0.407, 18.892], [1.948, 3.068, 18.551], [10.5, 2.765, 20.349], [1.806, 9.421, 22.727], [8.805, 7.959, 24.115], [6.996, 0.294, 20.849], [3.553, 6.668, 24.491], [0.054, 1.418, 24.491], [5.301, 4.174, 22.724], [3.488, 0.347, 20.808], [7.054, 9.109, 24.544], [7.002, 2.806, 20.592], [8.524, 2.509, 18.63], [0.952, 8.716, 17.201], [8.841, 7.354, 15.706], [2.092, 1.75, 15.98], [2.191, 8.402, 19.574], [6.994, 8.183, 15.31], [4.748, 0.074, 14.857], [10.477, 8.048, 20.844], [7.023, 9.91, 14.893], [3.315, 6.976, 14.304], [2.233, 9.642, 14.74], [1.644, 0.338, 18.781], [7.377, 0.523, 17.279], [7.0, 4.143, 17.006], [5.253, 2.198, 15.716], [1.578, 3.488, 16.384], [3.409, 4.371, 16.848], [5.428, 4.869, 14.703], [3.455, 10.069, 17.019], [4.633, 3.635, 12.624], [8.842, 1.522, 16.875], [1.145, 7.05, 15.124], [1.681, 10.314, 16.314], [7.256, 3.377, 13.429], [5.3, 3.83, 16.369], [10.246, 0.341, 16.56], [10.478, 7.079, 16.536], [4.061, 1.072, 13.007], [1.34, 3.979, 14.545]]}, "structure_after_r2SCAN": {"cell_angstrom": [10.5, 10.5, 30.0], "elements": "O O O O O O O O O Si O O Si Si O Si Si Si O O O O O O O Si O O O O O Si O O O O O O O O O O Si Si Si O Si O O O Si O O O Si Si O O Si Si Si O Si O Si Si O O Si O Si Si O Hf O O Hf Hf Hf O O Hf Hf O O O O Hf O O O O Hf Hf Hf Hf Hf O O O O Hf Hf O O O Hf O Hf O O O Hf Hf O O Hf O O Hf O Hf O O O Hf Hf O O O O O O Hf O O O O O O O O O O O O Ta Pr O O Pr O O O O O Ta O O O O Ta O Ta O Ta O Ta O O", "tags": "01101110110101000101001000100111001000011100110111111101000100000100111121112212122111121122111111222112222212221121222222121221111122122212111111111111111111111111111111", "positions_angstrom": [[2.528, 2.356, 7.992], [2.625, 7.882, 11.041], [9.176, 0.955, 10.267], [9.384, 2.866, 5.719], [2.181, 2.814, 12.219], [0.732, 4.989, 11.986], [7.098, 7.624, 13.289], [5.701, 1.542, 8.377], [4.089, 2.184, 10.422], [1.444, 8.088, 10.007], [9.777, 0.232, 5.988], [0.238, 7.164, 10.525], [1.121, 2.605, 8.766], [8.526, 2.315, 13.347], [4.651, 5.591, 5.449], [5.046, 5.304, 8.603], [5.757, 1.38, 6.764], [10.403, 0.277, 9.492], [10.267, 6.33, 7.804], [8.082, 0.981, 12.538], [6.161, 8.542, 8.106], [0.676, 4.146, 8.609], [5.193, 8.018, 15.165], [8.3, 8.687, 6.437], [2.06, 7.514, 8.59], [2.782, 2.344, 6.373], [8.642, 2.094, 14.94], [6.246, 7.569, 5.663], [6.214, 5.723, 7.571], [7.239, 7.45, 10.51], [0.93, 9.608, 9.979], [10.104, 5.894, 11.254], [2.756, 3.814, 5.685], [6.211, 10.37, 6.29], [6.761, 2.093, 10.65], [10.495, 1.789, 7.924], [9.468, 9.701, 8.443], [2.093, 6.323, 6.28], [4.251, 1.66, 6.151], [4.957, 8.705, 10.476], [1.0, 1.557, 9.971], [4.398, 6.838, 12.407], [6.706, 8.83, 6.609], [8.045, 3.649, 6.305], [4.151, 7.374, 10.929], [1.992, 5.625, 18.785], [3.29, 5.213, 6.268], [6.551, 5.401, 12.009], [10.001, 2.848, 12.875], [4.552, 6.32, 9.751], [3.742, 2.346, 12.007], [5.646, 4.004, 9.331], [7.09, 10.017, 10.321], [8.982, 6.358, 12.279], [1.117, 7.121, 7.318], [7.737, 0.842, 10.942], [1.428, 1.684, 5.724], [7.371, 4.934, 5.477], [9.78, 4.975, 8.57], [0.935, 3.619, 12.834], [6.162, 5.963, 5.966], [6.855, 2.518, 6.328], [9.676, 9.382, 6.872], [8.59, 4.231, 7.745], [10.389, 1.69, 6.292], [6.405, 8.668, 9.768], [3.717, 4.89, 7.798], [0.492, 8.458, 6.627], [6.022, 4.29, 13.03], [9.302, 5.087, 10.09], [5.507, 2.453, 9.689], [7.43, 6.755, 11.991], [3.721, 9.232, 24.288], [3.712, 4.488, 18.926], [3.693, 3.053, 20.356], [3.771, 5.943, 20.573], [1.972, 2.832, 23.858], [1.973, 8.081, 23.856], [0.256, 4.398, 18.72], [7.224, 6.791, 24.225], [5.268, 3.161, 18.272], [3.722, 5.417, 22.758], [5.473, 8.08, 23.857], [5.116, 8.525, 19.118], [9.082, 10.378, 18.87], [8.933, 5.265, 18.709], [7.274, 5.638, 20.604], [0.226, 0.167, 22.757], [0.577, 5.319, 16.781], [0.216, 5.559, 20.592], [0.22, 3.982, 24.282], [5.471, 9.547, 22.469], [1.901, 1.812, 20.067], [5.44, 1.817, 20.148], [5.711, 6.947, 20.143], [0.375, 9.394, 18.999], [7.207, 4.235, 18.803], [7.479, 8.103, 19.919], [0.223, 6.793, 24.224], [3.724, 1.542, 24.231], [1.973, 4.296, 22.466], [7.044, 9.669, 18.53], [3.73, 9.909, 18.731], [8.975, 9.551, 22.465], [1.975, 1.569, 22.276], [8.976, 6.822, 22.27], [8.972, 2.83, 23.851], [0.223, 9.234, 24.282], [8.919, 1.511, 20.142], [7.22, 3.98, 24.278], [5.469, 1.568, 22.27], [7.224, 1.541, 24.222], [9.052, 6.88, 20.065], [1.823, 6.915, 20.27], [5.472, 6.819, 22.273], [5.528, 5.606, 18.664], [5.471, 2.83, 23.852], [8.972, 4.299, 22.463], [8.978, 1.571, 22.269], [0.222, 5.416, 22.756], [1.975, 6.818, 22.273], [7.223, 0.164, 22.756], [0.309, 0.413, 20.633], [3.723, 3.983, 24.284], [10.028, 7.553, 18.319], [7.222, 5.416, 22.756], [3.723, 0.165, 22.762], [7.104, 8.358, 17.1], [10.543, 2.976, 16.965], [5.443, 0.522, 18.631], [2.112, 3.207, 18.353], [10.638, 2.864, 20.07], [1.975, 9.545, 22.464], [8.974, 8.083, 23.853], [7.159, 0.409, 20.59], [3.722, 6.791, 24.228], [0.223, 1.541, 24.228], [5.47, 4.297, 22.462], [3.651, 0.468, 20.548], [7.223, 9.232, 24.282], [7.103, 2.944, 20.354], [8.574, 2.562, 18.415], [1.089, 8.808, 16.988], [9.054, 7.462, 15.451], [2.243, 1.843, 15.805], [2.362, 8.545, 19.358], [7.13, 8.204, 15.151], [4.785, -0.036, 14.605], [10.632, 8.165, 20.608], [7.092, 9.92, 14.716], [3.629, 6.556, 14.42], [2.269, 9.839, 14.47], [1.814, 0.463, 18.526], [7.507, 0.546, 17.038], [7.149, 4.102, 16.737], [5.38, 2.075, 15.498], [1.689, 3.554, 16.194], [3.539, 4.448, 16.556], [5.512, 4.818, 14.552], [3.586, 10.113, 16.745], [4.669, 3.617, 12.493], [8.968, 1.575, 16.682], [1.432, 7.091, 14.999], [1.78, 10.417, 16.064], [7.313, 3.362, 13.259], [5.426, 3.683, 16.21], [10.357, 0.404, 16.282], [10.664, 7.158, 16.306], [4.126, 1.044, 12.806], [1.399, 4.042, 14.374]]}, "notes_on_the_results": {"known_limit": "Where our DFT code holds a lanthanide's 4f shell in the core, it uses pslibrary's PAW files with an added f projector. That projector was set by agreement with VASP, so a repeat in VASP isn't wholly independent. "}, "run_times": ["melt and quench of 2 cells with the learned potential PET-MAD, 64 runs (170 atoms): 3,091 to 5,997 s each on 4 vCPUs (AMD EPYC, Intel Xeon).", "r²SCAN relaxation in our DFT code, 128 runs (170 atoms): 136 to 836 s each on 16 vCPUs (AMD EPYC, Intel Xeon).", "HSE06 single point in our DFT code, 4 runs (170 atoms): 491 to 578 s each on 16 vCPUs (AMD EPYC)."]}